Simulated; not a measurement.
{"formula": "MnIn2SbO8", "space_group": "Cmmm", "property": "Bader charges", "method": {"name": "r²SCAN+U (U = 1.7 eV on Mn), with Bader's analysis of the density", "program": "our DFT code", "known_error": "In our tests on over 100 crystals, our DFT code's and VASP's mean charges of an element differed by 0.01 e in the median, and by about 0.3 e at most, in perchlorates, where our DFT code's match a calculation with all the electrons."}, "notes": ["Sites are numbered by element in the order of the structure's list, and are given only where an element's atoms differ by 0.05 e or more.", "A Bader charge is not an oxidation state: in a salt it's usually smaller, and in an alloy it also counts how the atoms share the space.", "Our own script averages the atoms' charges, and gives any maximum of the density on a bond between two like atoms of a non-metal or metalloid to those atoms.", "Electrons between the atoms, as in an electride, count as an atom's unless the density has a maximum there.", "The values leave out spin–orbit coupling.", "The remaining notes are on the crystal's structure and ground state.", "r²SCAN+U can choose the wrong magnetic order, or give one to a crystal that really has none."], "caution": "The crystal's structure or ground state is in some doubt; see the notes after the results.", "structure": {"cell": {"a": 6.641, "b": 6.814, "c": 6.255}, "sites": [["Mn", "2a", 0, 0, 0], ["In", "4l", 0, 0.5, 0.2475], ["Sb", "2d", 0, 0, 0.5], ["O", "4g", 0.2786, 0, 0], ["O", "4h", 0.2922, 0, 0.5], ["O", "8n", 0, 0.1806, 0.2412]], "relaxed_in": "r²SCAN+U (U = 1.7 eV on Mn)", "starting_structure": "a calculated one from the Alexandria database"}, "values": {"mean_charges_e": {"Mn": 2.07, "In": 2.04, "Sb": 3.06, "O": -1.15}, "charges_of_unlike_sites_e": {"O1": -1.0, "O2": -1.27, "O3": -1.17}, "mean_basin_volumes_Å3": {"Mn": 6.9, "In": 11.1, "Sb": 9.4, "O": 12.9}}, "ground_state": {"method": "r²SCAN+U", "program": "our DFT code", "energy_above_hull_meV_per_atom": 147, "magnetic_order": "ferromagnetic", "kind_of_order_is_decided_in_this_method": false}, "notes_on_the_results": {"notes": ["The remaining notes are on the crystal's structure and ground state.", "The magnetic order is undecided, since the lowest states are too close to rank with confidence.", "The crystal comes out as a metal with its U, which suits insulators: a U favours moments, and an order of charges or orbitals that would open a gap can be missed."]}, "run_times": {"this_property": ["Our DFT code, r²SCAN+U single point with Bader charges (12 atoms, 648 k-points, spin-polarised): 38 s on 16 vCPUs (AMD EPYC)."]}}